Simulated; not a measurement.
{"formula": "VNiPd", "space_group": "Pmmn", "property": "magnetic ground state among collinear orders", "method": {"name": "r²SCAN", "program": "dft", "known_error": "On metals of V to Ni other than oxides and halides in our tests, it told rightly whether a magnet has a net moment or is an antiferromagnet in 82 of 96, made strong magnets' net moments 14% too large on average, and gave moments to 13 of 22 that have no magnetic order. Its competing phases and elements may have used any of our builds. Put on one zero, their energies agreed within 0.13 meV per atom in nine of ten, but about one magnetic run in fifty ended in another state."}, "notes": ["The moments are spins alone, and a site's is that within a sphere whose radius is about 0.4 of its atom's shortest bond.", "Plain r²SCAN's moments in the antiferromagnetic metals that we tested were about right where the measured ones are large, but 1 to 2 μB too high where those are about 2 μB or less. Plain r²SCAN also gives moments, small or large, to many metals that have no magnetic order."], "caution": "Some of these results are doubtful; see the notes after them.", "values": {"magnetic_order": "antiferromagnetic", "kind_of_order_is_decided_in_this_method": true, "net_moment_μB_per_formula_unit": 0.0, "site_moments_μB": {"V": [0.64, -0.64], "Ni": [0.1, -0.1]}, "list_of_orders": [{"order": "the ground state's order (spins opposed in half of the V–V pairs at 2.66 Å and half at 4.26 Å)", "energy_meV_per_magnetic_atom": -7.4}, {"order": "spins opposed in none of the V–V pairs at 2.66 Å and all at 4.26 Å (0.2 μB on V)", "energy_meV_per_magnetic_atom": -4.0}, {"order": "spins opposed in all of the V–V pairs at 2.66 Å and half at 4.26 Å", "energy_meV_per_magnetic_atom": -2.3}, {"order": "parallel spins (0.2 μB on V)", "energy_meV_per_magnetic_atom": -1.9}, {"order": "no moments", "energy_meV_per_magnetic_atom": 0}]}, "structure": {"origin_choice": 2, "cell": {"a": 2.697, "b": 3.523, "c": 8.069}, "sites": [["V", "2a", 0.25, 0.25, 0.2257], ["Ni", "2a", 0.25, 0.25, 0.9278], ["Pd", "2a", 0.25, 0.25, 0.6036]], "relaxed_in": "r²SCAN", "starting_structure": "a calculated one from the Open Quantum Materials Database"}, "ground_state": {"method": "r²SCAN", "program": "dft", "energy_above_hull_meV_per_atom": 37}, "notes_on_the_results": {"notes": ["By their coarse meshes of k-points, the list's energies can be several meV off.", "Spins are opposed in half of the V–V pairs at 2.70 Å and in all at 3.52 Å. Only some starts reach its moments, and DFT often gives such a metal moments that the real one lacks, so this one's may not be real.", "This is the lowest state found from 11 collinear starts. The list's distances and energies, per V, are from rougher runs with fewer k-points, on the structure relaxed from parallel spins. With the two compared states relaxed and with the full k-points, this state lies 12.5 meV per V below the state without moments.", "In its magnetic order, a distortion shifts atoms by up to 0.01 Å, which is averaged out in the structure that is given."]}}